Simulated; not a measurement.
{"formula": "Ba2ZnSb2", "space_group": "Ibam", "property": "point defect", "of": {"defect": "Sb vacancy"}, "method": {"name": "DD-RSH-CAM supercell at one k-point, with the atoms held where r²SCAN+rVV10 left them after a search in PBEsol, and corrected for its size", "program": "Our DFT code for the hybrid's energies, with VASP 6.6.1 for the search and the defect's orbitals, our DFT code for the band gap and the permittivities, and pydefect 0.10.1 for the correction", "known_error": "Seven anion vacancies' levels were 0.2 eV from measured ones on average. Those checks against measurement, and any on this hybrid's levels in the notes, took its energies from VASP, and weren't repeated with our DFT code's, which are used here."}, "notes": ["Charges from +3 to +1 were calculated, in a supercell of 50 atoms whose images lie 13.1 Å apart. There, at one mean-value k-point, away from Γ, VASP relaxed seven defect structures with PBEsol, and then, with r²SCAN+rVV10, the best at each charge that the defect held. A relaxation stops, often at its first step in the second functional, once it is predicted to gain under 4 meV more in the first or 8 meV in the second, and that gain is counted. One that runs out of steps may have up to 50 meV left. The size correction (after Kumagai and Oba) uses a static permittivity of 16 to 23 by axis.", "A shallow level's depth isn't the hybrid's own, since the model takes its mass and permittivity from the study in r²SCAN.", "The remaining notes are on the crystal's structure and ground state.", "Without spin–orbit coupling, a narrow gap in r²SCAN+rVV10 of a compound of Sb, Te, Hg or Tl can be too wide as well as too narrow.", "With spin–orbit coupling a gap in r²SCAN+rVV10 is usually too narrow, so it needn't be nearer the real one than the gap without."], "caution": "Some of these results are doubtful; see the notes after them.", "values": {"host_band_gap_eV": 0.87, "stable_charges": [2, 1, 0], "further_charges_may_be_stable": true, "transition_levels": [{"charges": "+2/+1", "above_valence_band_eV": 0.07, "below_conduction_band_eV": 0.8}, {"charges": "+1/0", "above_valence_band_eV": 0.84, "below_conduction_band_eV": 0.03, "kind": "shallow donor"}]}, "structure": {"cell": {"a": 7.197, "b": 14.161, "c": 6.966}, "sites": [["Ba", "8j", 0.2038, 0.3632, 0], ["Zn", "4a", 0, 0, 0.25], ["Sb", "8j", 0.2054, 0.1104, 0]], "relaxed_in": "r²SCAN+rVV10", "starting_structure": "a measured one from the Crystallography Open Database"}, "ground_state": {"method": "r²SCAN+rVV10", "program": "our DFT code", "energy_above_hull_meV_per_atom": 0, "magnetic_order": "none"}, "notes_on_the_results": {"notes": ["VASP then ran DD-RSH-CAM on three of the defect's structures and on the perfect cell, with the atoms held. Those are the states that were stable in r²SCAN or might become so, and the hybrid hasn't tested any other charge. The valence-band top is the perfect cell's highest level, moved by r²SCAN's step from its k-point to the true top, and the gap of 0.9 eV is DD-RSH-CAM's by our DFT code. These values leave out spin–orbit coupling, which narrows the ground state's gap by 0.20 eV. DD-RSH-CAM's share of exact exchange falls from 100% at short range to 10% at long range, which is the inverse of the crystal's electronic permittivity, and is half way between at 0.4 Å. Our DFT code then ran each of VASP's DD-RSH-CAM supercells again, with its own PAW files, starting from VASP's spins, and sought no other spin. The hybrid's energies and forces, the potentials for its size corrections and the perfect cell's levels are all our DFT code's. VASP's runs give only the shapes and heights of the defect's orbitals, which decide whether a state counts, and the atoms' shares of the spin.", "As the Fermi level rises through the gap, the defect's charge goes from +2 to +1, then 0. (+2/+1) lies 0.07 eV above the valence-band top and 0.80 eV below the conduction-band bottom. (+1/0) is shallow: no supercell had that charge, and a hydrogen-like model with a calculated band mass of 0.64 free-electron masses binds it by roughly 0.025 eV. No negative state was found to be stable in the gap.", "Counting from the valence-band top, the study from r²SCAN+rVV10's energies, in HSE06's gap of 0.8 eV, has (+1/0) shallow, about 0.025 eV from the conduction-band bottom by a hydrogen-like model.", "At a charge of +2, with one unpaired electron and 44% of the atoms' spin on three Sb and two Zn, its 2 nearest Zn (at first 2.77 Å away) move about 0.1 Å outwards. At a charge of +1, its 2 nearest Zn (at first 2.77 Å away) move about 0.3 Å inwards.", "No run was made at a charge of 0, so a deeper state there isn't ruled out. No run was made at a negative charge, since the search stops where PBEsol shows no level of the defect's own for more electrons, so such a state isn't ruled out. That near the valence-band top, and at so high a charge, (+2/+1) may not lie in the gap at all, given the error of the correction for the cell's size."]}, "run_times": {"this_property": ["Our DFT code, r²SCAN DFPT permittivity and Born charges with their ground state (10 atoms, 128 k-points, further k-points of its own for the field's response): 93 s on 16 vCPUs (AMD EPYC).", "Our DFT code, RPA@r²SCAN dielectric matrix at one q-point with its ground state (10 atoms, 4 k-points, 1,481 empty bands, 150 eV screening cutoff): 42 s on 16 vCPUs (AMD EPYC).", "Our DFT code, DD-RSH-CAM single point (10 atoms, 48 k-points): 2.7 min on 16 vCPUs (AMD EPYC).", "Our DFT code, DD-RSH-CAM's screened stand-in single point with band energies (10 atoms, 48 k-points, bands at 2 k-points): 3.1 min on 16 vCPUs (AMD EPYC).", "Our DFT code, r²SCAN single point, 2 runs (10 atoms): 12 s (32 k-points) and 15 s (128 k-points) on 4 vCPUs (AMD EPYC).", "Our DFT code, r²SCAN single point with band energies (10 atoms, 72 k-points, bands at 80 k-points): 10 s on 16 vCPUs (AMD EPYC).", "Our DFT code, r²SCAN single point with band energies, 2 runs (10 atoms): 9 s (48 k-points, bands at 4 k-points) and 18 s (72 k-points, bands at 22 k-points) on 4 vCPUs.", "Our DFT code, HSE06 single point with band energies (10 atoms, 48 k-points, bands at 2 k-points): 3.6 min on 16 vCPUs (AMD EPYC).", "Our DFT code, r²SCAN DFPT Γ-point phonons, permittivity and Born charges with their ground state (10 atoms, 128 k-points, further k-points of its own for the field's response): 8.3 min on 4 vCPUs (Intel Xeon 6975P-C).", "pydefect, finite-size charge corrections, 16 runs: 2 to 3 s each on 4 vCPUs, summing to 36 s.", "Our DFT code, DD-RSH-CAM single point of a supercell, 4 runs (1 k-point): from 83 s (49 atoms) to 7.0 min (49 atoms, spin-polarised) on 4 vCPUs (Intel Xeon), summing to 16 min.", "Its runs, timed or not, include those on the perfect crystal, and the semilocal search for the defect's structures."]}}